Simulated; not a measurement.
{"formula": "IrSiS", "space_group": "P2_1/c", "property": "point defect", "of": {"defect": "O on S's site"}, "method": {"name": "HSE06 supercell at one k-point, with the atoms held where r²SCAN left them after a search in PBEsol, and corrected for its size", "program": "VASP 6.6.1, with our DFT code for the band gap and the permittivities, and pydefect 0.10.1 for the correction"}, "notes": ["Charges from +2 to −2 were calculated, in a supercell of 72 atoms whose images lie 11.2 Å apart. There, at one mean-value k-point, away from Γ, VASP relaxed 16 defect structures with PBEsol, and then, with r²SCAN, the best at each charge that the defect held. A relaxation stops, often at its first step in the second functional, once it is predicted to gain under 4 meV more in the first or 8 meV in the second, and that gain is counted. One that runs out of steps may have up to 50 meV left. The size correction (after Kumagai and Oba) uses a static permittivity of 15.9 to 17.2 by axis.", "An electron that might trap itself beside it wasn't sought. Only the nearest neighbours are listed, so longer bonds may be left out.", "The remaining notes are on the crystal's structure and ground state.", "The gap in r²SCAN is typically 20 to 30% too narrow, by our tests."], "caution": "Some of these results are doubtful; see the notes after them.", "values": {"host_band_gap_eV": 1.81, "stable_charges": null, "transition_levels": null}, "structure": {"cell": {"a": 5.861, "b": 5.896, "c": 5.954, "beta": 111.6}, "sites": [["Ir", "4e", 0.2283, 0.005, 0.2079], ["Si", "4e", 0.1606, 0.1304, 0.8164], ["S", "4e", 0.3392, 0.6126, 0.1355]], "relaxed_in": "r²SCAN", "starting_structure": "a guess, made by putting other elements into another crystal's structure, and relaxing or resizing it with learned potentials"}, "ground_state": {"method": "r²SCAN", "program": "our DFT code", "energy_above_hull_meV_per_atom": 0, "magnetic_order": "none"}, "notes_on_the_results": {"notes": ["VASP then ran HSE06 on two of the defect's structures and on the perfect cell, with the atoms held. Those are the states that were stable in r²SCAN or might become so, and the hybrid hasn't tested any other charge. The valence-band top is the perfect cell's highest level, moved by r²SCAN's step from its k-point to the true top, and the gap of 1.8 eV is HSE06's by our DFT code. These values leave out spin–orbit coupling, which narrows the ground state's gap by 0.08 eV.", "A carrier is widely spread in the hybrid. In so small a cell its exchange with itself and the size correction then make its level too deep, so that isn't settled.", "A charge of −2 isn't counted, since its last carriers are probably the band's own, which only so small a cell holds near the defect.", "As the Fermi level rises through the gap, the defect's charge seems to go from 0 to −2. (0/−2) isn't settled, and came out 1.72 eV above the valence-band top and 0.09 eV below the conduction-band bottom. It takes more than one electron at once, and there the charge −1 lies at most 0.09 eV higher (which is what a free electron adds to the charge of 0), so the size of any negative U isn't known. No positive state was found to be stable in the gap.", "Counting from the valence-band top, the study from r²SCAN's energies, in the same gap, has no level in the gap.", "At a charge of 0, it has 1 Si at 1.71 Å and 3 Ir at 2.44 to 2.66 Å, where S had 1 Si at 2.27 Å and 3 Ir at 2.44 to 2.48 Å, and lies 0.3 Å off the site. At a charge of −2, it has 1 Si at 1.67 Å and 2 Ir at 2.31 to 2.59 Å, where S had 1 Si at 2.27 Å and 3 Ir at 2.44 to 2.48 Å (of which 1 Ir is now 3.03 Å away), and lies 0.5 Å off the site.", "At a charge of −2 a carrier has a wide orbital, which in so small a cell gains up to 0.11 eV too much by exchange with itself, so it may be bound that much less.", "That near the conduction-band bottom, and at so high a charge, (0/−2) may not lie in the gap at all, given the error of the correction for the cell's size."], "on_the_method": {"known_error": "This sort of defect wasn't checked systematically, but donors' levels deeper than 0.1 eV were 0.3 eV from measured ones on average, and anion vacancies' 0.5 eV."}}, "run_times": {"this_property": ["Our DFT code, r²SCAN single point (12 atoms, 48 k-points): 5 s on 4 vCPUs (AMD EPYC).", "Our DFT code, HSE06 single point with band energies (12 atoms, 80 k-points, bands at 7 k-points): 2.7 min on 16 vCPUs (Intel Xeon).", "Our DFT code, r²SCAN single point with band energies (12 atoms, 96 k-points, bands at 4 k-points): 16 s on 4 vCPUs (Intel Xeon).", "Our DFT code, r²SCAN DFPT Γ-point phonons, permittivity and Born charges with their ground state (12 atoms, 128 k-points, further k-points of its own for the field's response): 1.7 min on 16 vCPUs (AMD EPYC).", "pydefect, finite-size charge corrections, 16 runs: 1 to 3 s each on 4 vCPUs, summing to 33 s.", "Its runs, timed or not, include those on the perfect crystal, and the semilocal search for the defect's structures."]}}